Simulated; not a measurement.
{"formula": "TmPtSb", "space_group": "F-43m", "property": "point defect", "of": {"defect": "Te on Sb's site"}, "method": {"name": "r²SCAN supercell at one k-point, searched from several starting structures in PBEsol, corrected for its size, and set against HSE06's band edges", "program": "VASP 6.6.1, with our DFT code for the band edges and the permittivity, and pydefect 0.10.1 for the correction"}, "notes": ["The competing phases have Tm only as trivalent, so a real phase with another valence could raise the defect's least cost.", "Only the nearest neighbours are listed, so longer bonds may be left out.", "The remaining notes are on the crystal's structure and ground state.", "Tm is calculated as trivalent, with its 4f electrons held in the core, so their moment and levels are left out. Its PAW file is pslibrary's, regenerated with an added f projector that was set by agreement with VASP.", "Tm's empty 4f level may really lie below the conduction band, and narrow the gap.", "The ground state's band edges weren't searched for again with spin–orbit coupling, so its gap with that may be too wide. The ground state's two gaps alone don't show whether spin–orbit coupling has inverted the bands.", "With spin–orbit coupling a gap in r²SCAN is usually too narrow, unless the bands are inverted, so it needn't be nearer the real one than the gap without.", "The ground state's values with spin–orbit coupling are our DFT code's without it, plus the changes that VASP finds in r²SCAN, since our DFT code can't add it with our PAW files that hold 4f electrons in the core."], "caution": "Some of these results are doubtful; see the notes after them.", "structure": {"cell": {"a": 6.511}, "sites": [["Tm", "4a", 0, 0, 0], ["Pt", "4c", 0.25, 0.25, 0.25], ["Sb", "4b", 0.5, 0.5, 0.5]], "relaxed_in": "r²SCAN", "starting_structure": "a calculated one from the Materials Project"}, "values": {"host_band_gap_eV": 0.61, "stable_charges": [1, 0], "transition_levels": [{"charges": "+1/0", "above_valence_band_eV": 0.61, "below_conduction_band_eV": 0.0, "kind": "shallow donor"}], "formation_energy_with_fermi_level_at_valence_band_top_eV": {"+1": 0.53, "0": 1.14}, "formation_energy_with_fermi_level_in_mid_gap_eV": 0.83, "growth_for_these_energies": {"favours_the_defect": "most", "chemical_potentials_from_elements_at_0_K_eV": {"Te": -0.69, "Sb": -0.53}, "in_equilibrium_with": ["solid TmPt₃ from the Materials Project", "solid Tm₂Te₃ from the Materials Project"]}}, "ground_state": {"method": "r²SCAN", "program": "our DFT code", "energy_above_hull_meV_per_atom": 0, "magnetic_order_without_4f_moments": "none"}, "notes_on_the_results": {"notes": ["Charges from +1 to −1 were calculated, in a supercell of 48 atoms whose images lie 11.3 Å apart. There, at one mean-value k-point, away from Γ, VASP relaxed ten defect structures with PBEsol, and then, with r²SCAN, the best at each charge that the defect held. A relaxation stops, often at its first step in the second functional, once it is predicted to gain under 4 meV more in the first or 8 meV in the second, and that gain is counted. One that runs out of steps may have up to 50 meV left. The size correction (after Kumagai and Oba) uses a static permittivity of 16.8, from our DFT code's perturbation theory with r²SCAN. That functional gives this crystal a direct gap of only 0.29 eV, so the permittivity is a rough one, from a coarse k-mesh that avoids the points of high symmetry.", "Aligned by the mean electrostatic potential, HSE06's valence-band top lies 0.14 eV below r²SCAN's, and its conduction-band bottom 0.20 eV above r²SCAN's, whose gap is 0.28 eV with the supercell's settings. These values leave out spin–orbit coupling, which narrows the ground state's gap by 0.23 eV. The 4f electrons of Tm are held in the core, so any band edge, level or trapping that they would bring is left out. Unless it is said below, a deep level stays put while those edges move, so its depth changes by that edge's shift.", "The level (+1/0) is shallow: no deeper state of its electron was found by a search that began in PBEsol, and a hydrogen-like model with a calculated band mass of 0.088 free-electron masses binds it by under 0.01 eV.", "At a charge of +1, it has 4 Pt at 2.86 Å and 6 Tm at 3.28 Å, where Sb had 4 Pt at 2.82 Å and 6 Tm at 3.26 Å.", "This method can miss carriers that trap themselves on low-spin Co in its oxides, so it may miss one on Pt here, and a shallow level may in truth be deep. At a charge of −1 the extra electrons spread widely from each of the search's usual starting structures that settled in PBEsol, whose conduction band lies too low. So four distorted starting structures were relaxed again at a k-point where that band lies 0.47 eV higher. None gave a settled structure with those electrons localised in the gap. A DX centre isn't ruled out.", "The remaining notes are on the crystal's structure and ground state.", "Without spin–orbit coupling, a narrow gap in r²SCAN of a compound of Sb, Te, Hg or Tl can be too wide as well as too narrow."], "on_the_method": {"known_error": "Twenty donors' levels were 0.15 eV from measured ones on average, but the seven deeper than 0.1 eV were 0.4 off and the worst 1.4; formation energies were 0.5 eV off for Schottky and Frenkel pairs, nearly all in halides, and a like calculation of neutral oxygen vacancies was 0.8 eV off."}}, "run_times": {"this_property": ["Our DFT code, r²SCAN single point (3 atoms, 5×5×5 k-mesh): 4 s on 4 vCPUs (AMD EPYC).", "Our DFT code, HSE06 single point (3 atoms, 6×6×6 k-mesh): 12 s on 16 vCPUs (AMD EPYC).", "Our DFT code, HSE06 single point with band energies (3 atoms, 6×6×6 k-mesh, bands at 2 k-points): 25 s on 16 vCPUs (AMD EPYC).", "Our DFT code, r²SCAN single point with band energies (3 atoms, 7×7×7 k-mesh, bands at 4 k-points): 5 s on 4 vCPUs (AMD EPYC).", "Our DFT code, r²SCAN DFPT permittivity and Born charges with their ground state (3 atoms, 5×5×5 k-mesh): 31 s on 4 vCPUs (AMD EPYC).", "Our DFT code, r²SCAN DFPT Γ-point phonons with their ground state (3 atoms, 5×5×5 k-mesh): 48 s on 4 vCPUs (AMD EPYC).", "pydefect, finite-size charge corrections, 9 runs: 2 to 3 s each on 4 vCPUs (AMD EPYC), summing to 21 s.", "Its runs, timed or not, include those on the perfect crystal, and any on an element, but not those behind its hull of competing phases."]}}